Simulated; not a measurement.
{"material": "amorphous Hf₀.₈Ti₀.₂O₂ on 4H-SiC", "family": "amorphous insulators on GaN and silicon carbide", "design": {"channel": "4H-SiC", "host": "Hf", "guest": "Ti", "share": 0.2, "nitrogen": 0}, "what": "one periodic stack of amorphous Hf₀.₈Ti₀.₂O₂ and 4H-SiC(0001), with two interfaces", "formula": "Hf24Ti6C120H24O72Si120", "method": "Quenched from the melt with the learned potential PET-MAD, and partly relaxed in r²SCAN with the channel's inner planes held. The barriers use this stack's line-up, HSE06 edges for the channel, and dielectric-dependent PBE0 edges for the vibrating glass. The channel is two mirrored halves, whose backs are capped with hydrogen and face each other across a gap.", "check_against_measurements": {"summary": "Barriers for holes were compared with 18 photoemission values from three groups, mostly of simple oxides on GaN. A change of insulator within one group's values was 0.63 eV off, against 1.03 eV for predicting no change, but among the metal oxides alone it was hardly better than predicting no change. Barriers for electrons failed the same check (1.6 eV off, no better than no change), and oxynitrides, the interface's own dipole and the other properties are unchecked.", "properties": {"barrier for holes": {"bar": "missed, with an error in a change of 0.63 eV, where 0.5 was allowed and predicting no change gives 1.03", "least_change_taken_as_resolved": "0.65 eV"}}, "failed": {"barrier for electrons": "an error in a change of 1.63 eV, against a bar of 0.50 and 1.60 for predicting no change"}}, "known_limit": "Against 12 measured cases on GaN and SiC, ten of this method's conduction edges were within about 0.8 eV, as often high as low. MgO's was about 3 eV too low, and that of an oxide of Al and Ti 1.5 eV too high. So a change in the barrier for electrons between insulators was no better than predicting none.", "caveats": ["By our own rule, a cell is partly crystallised if its cations' strongest Bragg peak is over half a perfect crystal's. Glassy ones have 0.15 to 0.4 of it, and some lie between.", "The hybrid's gaps of these glasses can miss those of real films by about 2 eV either way. Silica's is 9.9 eV against a measured 8.9 (Afanas'ev and Stesmans, 2000), and MgO's barriers on GaN are 2.3 eV for holes and 0.1 for electrons, against a measured 1.2 and 2.8 (Supardan and colleagues, 2019)."], "against_photoemission": "This very pair wasn't compared. In the check's HfO₂ on 4H-SiC, the insulator's conduction edge over the channel's valence edge is 0.23 eV above one group's measured value, and the barrier for holes is 0.57 eV above one group's measured value. This design may miss by another amount.", "quench_ps": 13.8, "partly_crystallised": false, "strongest_bragg_peak_of_the_cations": 0.249, "barriers_ev": {"electrons": 0.426, "holes": 2.03}, "r2scan_gap_at_one_k_point_ev": 2.114, "largest_force_left_ev_angstrom": 0.556, "structure_from_learned_potential": {"lattice_angstrom": [[9.228, 5.328, 0.0], [-9.228, 5.328, 0.0], [0.0, 0.0, 43.758]], "sites_fractional": [["Si", 0.9974, 0.5009, 0.6271], ["Si", 0.1622, 0.8331, 0.6276], ["Si", 0.9941, 0.999, 0.6269], ["Si", 0.1658, 0.3344, 0.6272], ["Si", 0.33, 0.667, 0.6255], ["Si", 0.3314, 0.1655, 0.6272], ["Si", 0.4988, 0.4941, 0.6263], ["Si", 0.6628, 0.837, 0.6249], ["Si", 0.4984, 0.9995, 0.6267], ["Si", 0.6647, 0.3309, 0.6271], ["Si", 0.8254, 0.6708, 0.6291], ["Si", 0.8305, 0.1681, 0.626], ["C", 0.1628, 0.667, 0.6123], ["C", 0.3302, 0.9986, 0.6129], ["C", 0.1642, 0.1657, 0.6131], ["C", 0.3334, 0.5003, 0.6121], ["C", 0.4952, 0.8332, 0.6113], ["C", 0.4988, 0.3292, 0.6119], ["C", 0.6614, 0.6664, 0.6121], ["C", 0.8323, 0.0025, 0.6113], ["C", 0.6641, 0.1667, 0.6116], ["C", 0.8297, 0.502, 0.614], ["C", 0.9957, 0.8326, 0.6129], ["C", 0.9989, 0.3351, 0.6126], ["Si", 0.1657, 0.6668, 0.569], ["Si", 0.3327, 0.9997, 0.5693], ["Si", 0.1662, 0.1663, 0.5694], ["Si", 0.3337, 0.5002, 0.569], ["Si", 0.499, 0.8333, 0.5685], ["Si", 0.4999, 0.3323, 0.5689], ["Si", 0.6658, 0.6664, 0.569], ["Si", 0.8336, 0.0007, 0.5686], ["Si", 0.666, 0.1668, 0.5688], ["Si", 0.8326, 0.5006, 0.5697], ["Si", 0.999, 0.8329, 0.5694], ["Si", 1.0, 0.3338, 0.5692], ["C", 0.1667, 0.5, 0.5545], ["C", 0.3333, 0.8333, 0.5545], ["C", 0.1667, 1.0, 0.5545], ["C", 0.3333, 0.3333, 0.5545], ["C", 0.5, 0.6667, 0.5545], ["C", 0.5, 0.1667, 0.5545], ["C", 0.6667, 0.5, 0.5545], ["C", 0.8333, 0.8333, 0.5545], ["C", 0.6667, 1.0, 0.5545], ["C", 0.8333, 0.3333, 0.5545], ["C", 0.0, 0.6667, 0.5545], ["C", 0.0, 0.1667, 0.5545], ["Si", 0.1667, 0.5, 0.5112], ["Si", 0.3333, 0.8333, 0.5112], ["Si", 0.1667, 1.0, 0.5112], ["Si", 0.3333, 0.3333, 0.5112], ["Si", 0.5, 0.6667, 0.5112], ["Si", 0.5, 0.1667, 0.5112], ["Si", 0.6667, 0.5, 0.5112], ["Si", 0.8333, 0.8333, 0.5112], ["Si", 0.6667, 1.0, 0.5112], ["Si", 0.8333, 0.3333, 0.5112], ["Si", 0.0, 0.6667, 0.5112], ["Si", 0.0, 0.1667, 0.5112], ["C", 0.1667, 0.6667, 0.4968], ["C", 0.3333, 0.0, 0.4968], ["C", 0.1667, 0.1667, 0.4968], ["C", 0.3333, 0.5, 0.4968], ["C", 0.5, 0.8333, 0.4968], ["C", 0.5, 0.3333, 0.4968], ["C", 0.6667, 0.6667, 0.4968], ["C", 0.8333, 0.0, 0.4968], ["C", 0.6667, 0.1667, 0.4968], ["C", 0.8333, 0.5, 0.4968], ["C", 0.0, 0.8333, 0.4968], ["C", 0.0, 0.3333, 0.4968], ["Si", 0.1667, 0.6667, 0.4536], ["Si", 0.3333, 0.0, 0.4536], ["Si", 0.1667, 0.1667, 0.4536], ["Si", 0.3333, 0.5, 0.4536], ["Si", 0.5, 0.8333, 0.4536], ["Si", 0.5, 0.3333, 0.4536], ["Si", 0.6667, 0.6667, 0.4536], ["Si", 0.8333, 0.0, 0.4536], ["Si", 0.6667, 0.1667, 0.4536], ["Si", 0.8333, 0.5, 0.4536], ["Si", 0.0, 0.8333, 0.4536], ["Si", 0.0, 0.3333, 0.4536], ["C", 1.0, 0.5, 0.4394], ["C", 0.1667, 0.8333, 0.4394], ["C", 0.0, 0.0, 0.4394], ["C", 0.1667, 0.3333, 0.4394], ["C", 0.3333, 0.6667, 0.4394], ["C", 0.3333, 0.1667, 0.4394], ["C", 0.5, 0.5, 0.4394], ["C", 0.6667, 0.8333, 0.4394], ["C", 0.5, 1.0, 0.4394], ["C", 0.6667, 0.3333, 0.4394], ["C", 0.8333, 0.6667, 0.4394], ["C", 0.8333, 0.1667, 0.4394], ["Si", 1.0, 0.5, 0.3961], ["Si", 0.1667, 0.8333, 0.3961], ["Si", 0.0, 0.0, 0.3961], ["Si", 0.1667, 0.3333, 0.3961], ["Si", 0.3333, 0.6667, 0.3961], ["Si", 0.3333, 0.1667, 0.3961], ["Si", 0.5, 0.5, 0.3961], ["Si", 0.6667, 0.8333, 0.3961], ["Si", 0.5, 1.0, 0.3961], ["Si", 0.6667, 0.3333, 0.3961], ["Si", 0.8333, 0.6667, 0.3961], ["Si", 0.8333, 0.1667, 0.3961], ["C", 0.1667, 0.6667, 0.3817], ["C", 0.3333, 0.0, 0.3817], ["C", 0.1667, 0.1667, 0.3817], ["C", 0.3333, 0.5, 0.3817], ["C", 0.5, 0.8333, 0.3817], ["C", 0.5, 0.3333, 0.3817], ["C", 0.6667, 0.6667, 0.3817], ["C", 0.8333, 0.0, 0.3817], ["C", 0.6667, 0.1667, 0.3817], ["C", 0.8333, 0.5, 0.3817], ["C", 0.0, 0.8333, 0.3817], ["C", 0.0, 0.3333, 0.3817], ["H", 0.1667, 0.6667, 0.3572], ["H", 0.3333, 0.0, 0.3572], ["H", 0.1667, 0.1667, 0.3572], ["H", 0.3333, 0.5, 0.3572], ["H", 0.5, 0.8333, 0.3572], ["H", 0.5, 0.3333, 0.3572], ["H", 0.6667, 0.6667, 0.3572], ["H", 0.8333, 0.0, 0.3572], ["H", 0.6667, 0.1667, 0.3572], ["H", 0.8333, 0.5, 0.3572], ["H", 0.0, 0.8333, 0.3572], ["H", 0.0, 0.3333, 0.3572], ["Si", 0.0066, 0.5051, 0.0003], ["Si", 0.1677, 0.837, 0.9991], ["Si", 0.9997, 0.0023, 0.0014], ["Si", 0.1685, 0.3339, 0.0005], ["Si", 0.3328, 0.6689, 0.0003], ["Si", 0.334, 0.1699, 0.9988], ["Si", 0.4987, 0.502, 0.9992], ["Si", 0.6657, 0.8332, 0.0021], ["Si", 0.503, 0.0011, 0.9989], ["Si", 0.6737, 0.3375, 0.998], ["Si", 0.8331, 0.6705, 0.0009], ["Si", 0.8334, 0.1662, 0.9984], ["C", 0.1685, 0.6715, 0.0146], ["C", 0.3357, 0.0031, 0.0129], ["C", 0.1683, 0.1678, 0.015], ["C", 0.3343, 0.5022, 0.0144], ["C", 0.4995, 0.8345, 0.0147], ["C", 0.5033, 0.3361, 0.0121], ["C", 0.6654, 0.6659, 0.0146], ["C", 0.833, 0.0014, 0.0147], ["C", 0.6686, 0.1695, 0.0133], ["C", 0.8372, 0.5039, 0.0138], ["C", 0.0004, 0.8349, 0.0144], ["C", 0.0001, 0.3341, 0.0132], ["Si", 0.1669, 0.6678, 0.0576], ["Si", 0.3338, 0.0006, 0.0568], ["Si", 0.1672, 0.1668, 0.0577], ["Si", 0.3338, 0.5005, 0.0575], ["Si", 0.4996, 0.8336, 0.0577], ["Si", 0.5006, 0.3336, 0.0567], ["Si", 0.6661, 0.6661, 0.0578], ["Si", 0.8333, 0.0007, 0.0578], ["Si", 0.6669, 0.1673, 0.0569], ["Si", 0.834, 0.5005, 0.0573], ["Si", 0.0002, 0.8334, 0.0576], ["Si", 0.9996, 0.3332, 0.0571], ["C", 0.1667, 0.5, 0.0718], ["C", 0.3333, 0.8333, 0.0718], ["C", 0.1667, 1.0, 0.0718], ["C", 0.3333, 0.3333, 0.0718], ["C", 0.5, 0.6667, 0.0718], ["C", 0.5, 0.1667, 0.0718], ["C", 0.6667, 0.5, 0.0718], ["C", 0.8333, 0.8333, 0.0718], ["C", 0.6667, 1.0, 0.0718], ["C", 0.8333, 0.3333, 0.0718], ["C", 0.0, 0.6667, 0.0718], ["C", 0.0, 0.1667, 0.0718], ["Si", 0.1667, 0.5, 0.1151], ["Si", 0.3333, 0.8333, 0.1151], ["Si", 0.1667, 1.0, 0.1151], ["Si", 0.3333, 0.3333, 0.1151], ["Si", 0.5, 0.6667, 0.1151], ["Si", 0.5, 0.1667, 0.1151], ["Si", 0.6667, 0.5, 0.1151], ["Si", 0.8333, 0.8333, 0.1151], ["Si", 0.6667, 1.0, 0.1151], ["Si", 0.8333, 0.3333, 0.1151], ["Si", 0.0, 0.6667, 0.1151], ["Si", 0.0, 0.1667, 0.1151], ["C", 0.1667, 0.6667, 0.1295], ["C", 0.3333, 0.0, 0.1295], ["C", 0.1667, 0.1667, 0.1295], ["C", 0.3333, 0.5, 0.1295], ["C", 0.5, 0.8333, 0.1295], ["C", 0.5, 0.3333, 0.1295], ["C", 0.6667, 0.6667, 0.1295], ["C", 0.8333, 0.0, 0.1295], ["C", 0.6667, 0.1667, 0.1295], ["C", 0.8333, 0.5, 0.1295], ["C", 0.0, 0.8333, 0.1295], ["C", 0.0, 0.3333, 0.1295], ["Si", 0.1667, 0.6667, 0.1726], ["Si", 0.3333, 0.0, 0.1726], ["Si", 0.1667, 0.1667, 0.1726], ["Si", 0.3333, 0.5, 0.1726], ["Si", 0.5, 0.8333, 0.1726], ["Si", 0.5, 0.3333, 0.1726], ["Si", 0.6667, 0.6667, 0.1726], ["Si", 0.8333, 0.0, 0.1726], ["Si", 0.6667, 0.1667, 0.1726], ["Si", 0.8333, 0.5, 0.1726], ["Si", 0.0, 0.8333, 0.1726], ["Si", 0.0, 0.3333, 0.1726], ["C", 1.0, 0.5, 0.1869], ["C", 0.1667, 0.8333, 0.1869], ["C", 0.0, 0.0, 0.1869], ["C", 0.1667, 0.3333, 0.1869], ["C", 0.3333, 0.6667, 0.1869], ["C", 0.3333, 0.1667, 0.1869], ["C", 0.5, 0.5, 0.1869], ["C", 0.6667, 0.8333, 0.1869], ["C", 0.5, 1.0, 0.1869], ["C", 0.6667, 0.3333, 0.1869], ["C", 0.8333, 0.6667, 0.1869], ["C", 0.8333, 0.1667, 0.1869], ["Si", 1.0, 0.5, 0.2302], ["Si", 0.1667, 0.8333, 0.2302], ["Si", 0.0, 0.0, 0.2302], ["Si", 0.1667, 0.3333, 0.2302], ["Si", 0.3333, 0.6667, 0.2302], ["Si", 0.3333, 0.1667, 0.2302], ["Si", 0.5, 0.5, 0.2302], ["Si", 0.6667, 0.8333, 0.2302], ["Si", 0.5, 1.0, 0.2302], ["Si", 0.6667, 0.3333, 0.2302], ["Si", 0.8333, 0.6667, 0.2302], ["Si", 0.8333, 0.1667, 0.2302], ["C", 0.1667, 0.6667, 0.2446], ["C", 0.3333, 0.0, 0.2446], ["C", 0.1667, 0.1667, 0.2446], ["C", 0.3333, 0.5, 0.2446], ["C", 0.5, 0.8333, 0.2446], ["C", 0.5, 0.3333, 0.2446], ["C", 0.6667, 0.6667, 0.2446], ["C", 0.8333, 0.0, 0.2446], ["C", 0.6667, 0.1667, 0.2446], ["C", 0.8333, 0.5, 0.2446], ["C", 0.0, 0.8333, 0.2446], ["C", 0.0, 0.3333, 0.2446], ["H", 0.1667, 0.6667, 0.269], ["H", 0.3333, 0.0, 0.269], ["H", 0.1667, 0.1667, 0.269], ["H", 0.3333, 0.5, 0.269], ["H", 0.5, 0.8333, 0.269], ["H", 0.5, 0.3333, 0.269], ["H", 0.6667, 0.6667, 0.269], ["H", 0.8333, 0.0, 0.269], ["H", 0.6667, 0.1667, 0.269], ["H", 0.8333, 0.5, 0.269], ["H", 0.0, 0.8333, 0.269], ["H", 0.0, 0.3333, 0.269], ["O", 0.5355, 0.7795, 0.9118], ["O", 0.4948, 0.5092, 0.9608], ["O", 0.7083, 0.4343, 0.8363], ["O", 0.4009, 0.3909, 0.721], ["Ti", 0.8403, 0.4155, 0.6962], ["O", 0.1626, 0.9733, 0.8469], ["O", 0.6598, 0.8246, 0.9645], ["Hf", 0.5315, 0.6112, 0.7495], ["O", 0.6745, 0.5774, 0.7809], ["O", 0.9618, 0.655, 0.7824], ["Ti", 0.195, 0.6201, 0.9301], ["O", 0.5114, 0.0015, 0.6638], ["O", 0.176, 0.2784, 0.8501], ["O", 0.1801, 0.3487, 0.664], ["O", 0.3439, 0.8556, 0.8503], ["O", 0.1325, 0.2583, 0.7902], ["O", 0.2978, 0.7867, 0.9044], ["Hf", 0.129, 0.9963, 0.6964], ["O", 0.4789, 0.5185, 0.9022], ["O", 0.0491, 0.8764, 0.8997], ["O", 0.3971, 0.4297, 0.777], ["Hf", 0.6819, 0.745, 0.8171], ["O", 0.8027, 0.8896, 0.9137], ["O", 0.0203, 0.523, 0.9622], ["O", 0.2125, 0.4811, 0.9127], ["O", 0.5603, 0.1266, 0.7204], ["O", 0.6657, 0.3257, 0.666], ["O", 0.5715, 0.8336, 0.8412], ["O", 0.2559, 0.843, 0.7899], ["O", 0.372, 0.2516, 0.8226], ["Hf", 0.2442, 0.221, 0.7536], ["O", 0.2567, 0.8466, 0.7235], ["O", 0.9781, 0.5727, 0.7191], ["O", 0.026, 0.6071, 0.9063], ["O", 0.1604, 0.833, 0.6654], ["Hf", 0.3577, 0.9989, 0.7547], ["O", 0.7204, 0.977, 0.7161], ["O", 0.2765, 0.5964, 0.815], ["O", 0.8049, 0.6855, 0.6656], ["Ti", 0.67, 0.0727, 0.6908], ["Hf", 0.9625, 0.1737, 0.8197], ["O", 0.7423, 0.3458, 0.7829], ["Hf", 0.1759, 0.6784, 0.697], ["O", 0.1638, 0.8481, 0.9614], ["O", 0.5162, 0.5316, 0.8323], ["O", 0.8206, 0.1109, 0.7868], ["O", 0.6693, 0.8628, 0.6612], ["O", 0.8282, 0.2722, 0.7188], ["Hf", 0.5562, 0.3709, 0.7972], ["O", 0.7328, 0.562, 0.9077], ["O", 0.5411, 0.6712, 0.7055], ["O", 0.1793, 0.3334, 0.9639], ["Hf", 0.1484, 0.0063, 0.9378], ["O", 0.753, 0.7218, 0.8603], ["O", 0.6058, 0.034, 0.8945], ["O", 0.0027, 0.0026, 0.964], ["O", 0.0243, 0.6799, 0.8391], ["Hf", 0.8964, 0.4888, 0.8156], ["O", 0.8224, 0.1462, 0.9611], ["Ti", 0.8899, 0.8917, 0.8791], ["O", 0.8207, 0.1753, 0.6631], ["O", 0.4916, 0.4653, 0.6633], ["Hf", 0.3039, 0.3678, 0.9282], ["O", 0.7025, 0.4534, 0.7187], ["O", 0.9681, 0.8228, 0.7162], ["O", 0.451, 0.2733, 0.878], ["Hf", 0.2954, 0.4246, 0.817], ["Hf", 0.8547, 0.64, 0.7434], ["O", 0.7051, 0.3583, 0.9607], ["Hf", 0.8567, 0.5306, 0.9377], ["O", 0.334, 0.1629, 0.6651], ["Hf", 0.5976, 0.4785, 0.8706], ["Hf", 0.6668, 0.9897, 0.9355], ["Hf", 0.4076, 0.8079, 0.8087], ["Hf", 0.3439, 0.5024, 0.6886], ["O", 0.9969, 0.5072, 0.6652], ["O", 0.2039, 0.1738, 0.9062], ["O", 0.2508, 0.5652, 0.7196], ["Ti", 0.2733, 0.1772, 0.8587], ["O", 0.3176, 0.6609, 0.6634], ["O", 0.319, 0.6655, 0.9631], ["O", 0.8216, 0.6697, 0.9623], ["O", 0.902, 0.0349, 0.8561], ["O", 0.1802, 0.0207, 0.7734], ["Hf", 0.0787, 0.8607, 0.8049], ["Hf", 0.6354, 0.6746, 0.93], ["O", 0.8908, 0.8653, 0.8061], ["O", 0.3182, 0.1158, 0.7204], ["Hf", 0.1472, 0.7853, 0.8749], ["O", 0.4577, 0.2247, 0.7655], ["O", 0.5375, 0.7413, 0.7835], ["Ti", 0.4869, 0.8611, 0.8794], ["O", 0.7409, 0.7437, 0.74], ["O", 0.5265, 0.0004, 0.7779], ["O", 0.985, 0.99, 0.6647], ["Hf", 0.7112, 0.1661, 0.7595], ["O", 0.3208, 0.1711, 0.9609], ["Hf", 0.4948, 0.2829, 0.6989], ["O", 0.9593, 0.3535, 0.8279], ["O", 0.5187, 0.9948, 0.9617], ["O", 0.0974, 0.1363, 0.7218], ["Hf", 0.7642, 0.8165, 0.6953]]}, "structure_after_r2scan": {"lattice_angstrom": [[9.228, 5.328, 0.0], [-9.228, 5.328, 0.0], [0.0, 0.0, 43.758]], "sites_fractional": [["Si", 0.9966, 0.4991, 0.626], ["Si", 0.1635, 0.832, 0.6258], ["Si", 0.999, 0.9975, 0.6275], ["Si", 0.166, 0.3335, 0.6272], ["Si", 0.329, 0.6662, 0.6255], ["Si", 0.3305, 0.1641, 0.6259], ["Si", 0.498, 0.4961, 0.6261], ["Si", 0.6651, 0.8369, 0.6262], ["Si", 0.5007, 0.9996, 0.6274], ["Si", 0.6655, 0.3312, 0.6253], ["Si", 0.8282, 0.6677, 0.6275], ["Si", 0.8309, 0.1682, 0.6266], ["C", 0.163, 0.6655, 0.6117], ["C", 0.3326, 0.9986, 0.6125], ["C", 0.1643, 0.1654, 0.6128], ["C", 0.3329, 0.5002, 0.6122], ["C", 0.4971, 0.8325, 0.6122], ["C", 0.4985, 0.3307, 0.6118], ["C", 0.6624, 0.6667, 0.6125], ["C", 0.8345, 0.0021, 0.6126], ["C", 0.6648, 0.1659, 0.6115], ["C", 0.8305, 0.5006, 0.6126], ["C", 0.9972, 0.8318, 0.6121], ["C", 0.9988, 0.3333, 0.6126], ["Si", 0.1658, 0.6663, 0.5686], ["Si", 0.3336, 0.9997, 0.5691], ["Si", 0.1657, 0.166, 0.5692], ["Si", 0.3336, 0.5003, 0.5689], ["Si", 0.4994, 0.8331, 0.5689], ["Si", 0.4997, 0.3326, 0.5686], ["Si", 0.6656, 0.6667, 0.5691], ["Si", 0.8341, 0.0007, 0.5691], ["Si", 0.6661, 0.1663, 0.5687], ["Si", 0.8329, 0.5003, 0.569], ["Si", 0.9992, 0.833, 0.569], ["Si", 0.9997, 0.3331, 0.5691], ["C", 0.1667, 0.5, 0.5545], ["C", 0.3333, 0.8333, 0.5545], ["C", 0.1667, 1.0, 0.5545], ["C", 0.3333, 0.3333, 0.5545], ["C", 0.5, 0.6667, 0.5545], ["C", 0.5, 0.1667, 0.5545], ["C", 0.6667, 0.5, 0.5545], ["C", 0.8333, 0.8333, 0.5545], ["C", 0.6667, 1.0, 0.5545], ["C", 0.8333, 0.3333, 0.5545], ["C", 0.0, 0.6667, 0.5545], ["C", 0.0, 0.1667, 0.5545], ["Si", 0.1667, 0.5, 0.5112], ["Si", 0.3333, 0.8333, 0.5112], ["Si", 0.1667, 1.0, 0.5112], ["Si", 0.3333, 0.3333, 0.5112], ["Si", 0.5, 0.6667, 0.5112], ["Si", 0.5, 0.1667, 0.5112], ["Si", 0.6667, 0.5, 0.5112], ["Si", 0.8333, 0.8333, 0.5112], ["Si", 0.6667, 1.0, 0.5112], ["Si", 0.8333, 0.3333, 0.5112], ["Si", 0.0, 0.6667, 0.5112], ["Si", 0.0, 0.1667, 0.5112], ["C", 0.1667, 0.6667, 0.4968], ["C", 0.3333, 0.0, 0.4968], ["C", 0.1667, 0.1667, 0.4968], ["C", 0.3333, 0.5, 0.4968], ["C", 0.5, 0.8333, 0.4968], ["C", 0.5, 0.3333, 0.4968], ["C", 0.6667, 0.6667, 0.4968], ["C", 0.8333, 0.0, 0.4968], ["C", 0.6667, 0.1667, 0.4968], ["C", 0.8333, 0.5, 0.4968], ["C", 0.0, 0.8333, 0.4968], ["C", 0.0, 0.3333, 0.4968], ["Si", 0.1667, 0.6667, 0.4536], ["Si", 0.3333, 0.0, 0.4536], ["Si", 0.1667, 0.1667, 0.4536], ["Si", 0.3333, 0.5, 0.4536], ["Si", 0.5, 0.8333, 0.4536], ["Si", 0.5, 0.3333, 0.4536], ["Si", 0.6667, 0.6667, 0.4536], ["Si", 0.8333, 0.0, 0.4536], ["Si", 0.6667, 0.1667, 0.4536], ["Si", 0.8333, 0.5, 0.4536], ["Si", 0.0, 0.8333, 0.4536], ["Si", 0.0, 0.3333, 0.4536], ["C", 1.0, 0.5, 0.4394], ["C", 0.1667, 0.8333, 0.4394], ["C", 0.0, 0.0, 0.4394], ["C", 0.1667, 0.3333, 0.4394], ["C", 0.3333, 0.6667, 0.4394], ["C", 0.3333, 0.1667, 0.4394], ["C", 0.5, 0.5, 0.4394], ["C", 0.6667, 0.8333, 0.4394], ["C", 0.5, 1.0, 0.4394], ["C", 0.6667, 0.3333, 0.4394], ["C", 0.8333, 0.6667, 0.4394], ["C", 0.8333, 0.1667, 0.4394], ["Si", 1.0, 0.5, 0.3961], ["Si", 0.1667, 0.8333, 0.3961], ["Si", 0.0, 0.0, 0.3961], ["Si", 0.1667, 0.3333, 0.3961], ["Si", 0.3333, 0.6667, 0.3961], ["Si", 0.3333, 0.1667, 0.3961], ["Si", 0.5, 0.5, 0.3961], ["Si", 0.6667, 0.8333, 0.3961], ["Si", 0.5, 1.0, 0.3961], ["Si", 0.6667, 0.3333, 0.3961], ["Si", 0.8333, 0.6667, 0.3961], ["Si", 0.8333, 0.1667, 0.3961], ["C", 0.1667, 0.6667, 0.3817], ["C", 0.3333, 0.0, 0.3817], ["C", 0.1667, 0.1667, 0.3817], ["C", 0.3333, 0.5, 0.3817], ["C", 0.5, 0.8333, 0.3817], ["C", 0.5, 0.3333, 0.3817], ["C", 0.6667, 0.6667, 0.3817], ["C", 0.8333, 0.0, 0.3817], ["C", 0.6667, 0.1667, 0.3817], ["C", 0.8333, 0.5, 0.3817], ["C", 0.0, 0.8333, 0.3817], ["C", 0.0, 0.3333, 0.3817], ["H", 0.1667, 0.6667, 0.3572], ["H", 0.3333, 0.0, 0.3572], ["H", 0.1667, 0.1667, 0.3572], ["H", 0.3333, 0.5, 0.3572], ["H", 0.5, 0.8333, 0.3572], ["H", 0.5, 0.3333, 0.3572], ["H", 0.6667, 0.6667, 0.3572], ["H", 0.8333, 0.0, 0.3572], ["H", 0.6667, 0.1667, 0.3572], ["H", 0.8333, 0.5, 0.3572], ["H", 0.0, 0.8333, 0.3572], ["H", 0.0, 0.3333, 0.3572], ["Si", 0.0086, 0.503, 0.0005], ["Si", 0.1692, 0.8354, 0.9993], ["Si", 0.0017, 0.0011, 0.0009], ["Si", 0.1701, 0.3322, 0.0002], ["Si", 0.3342, 0.6671, 0.0004], ["Si", 0.3352, 0.1679, 0.9992], ["Si", 0.4998, 0.5002, 0.9995], ["Si", 0.6672, 0.8309, 0.0019], ["Si", 0.5041, 0.999, 0.9989], ["Si", 0.6746, 0.3357, 0.998], ["Si", 0.8349, 0.6687, 0.0009], ["Si", 0.8341, 0.1638, 0.9983], ["C", 0.17, 0.67, 0.0147], ["C", 0.3372, 0.0014, 0.013], ["C", 0.1692, 0.1664, 0.015], ["C", 0.3353, 0.5006, 0.0145], ["C", 0.5013, 0.8329, 0.0147], ["C", 0.5044, 0.3345, 0.0123], ["C", 0.667, 0.6643, 0.0146], ["C", 0.8345, 0.9995, 0.0145], ["C", 0.6694, 0.1678, 0.0132], ["C", 0.8387, 0.5023, 0.0138], ["C", 0.0017, 0.8337, 0.0143], ["C", 0.0013, 0.3319, 0.0131], ["Si", 0.1672, 0.6676, 0.0576], ["Si", 0.3342, 0.0003, 0.0569], ["Si", 0.1672, 0.1665, 0.0576], ["Si", 0.3338, 0.5001, 0.0575], ["Si", 0.4998, 0.8332, 0.0576], ["Si", 0.5007, 0.3332, 0.0567], ["Si", 0.6663, 0.6658, 0.0578], ["Si", 0.8336, 0.0003, 0.0576], ["Si", 0.667, 0.167, 0.0568], ["Si", 0.8343, 0.5003, 0.0573], ["Si", 0.0004, 0.8332, 0.0575], ["Si", 0.9997, 0.3326, 0.057], ["C", 0.1667, 0.5, 0.0718], ["C", 0.3333, 0.8333, 0.0718], ["C", 0.1667, 1.0, 0.0718], ["C", 0.3333, 0.3333, 0.0718], ["C", 0.5, 0.6667, 0.0718], ["C", 0.5, 0.1667, 0.0718], ["C", 0.6667, 0.5, 0.0718], ["C", 0.8333, 0.8333, 0.0718], ["C", 0.6667, 1.0, 0.0718], ["C", 0.8333, 0.3333, 0.0718], ["C", 0.0, 0.6667, 0.0718], ["C", 0.0, 0.1667, 0.0718], ["Si", 0.1667, 0.5, 0.1151], ["Si", 0.3333, 0.8333, 0.1151], ["Si", 0.1667, 1.0, 0.1151], ["Si", 0.3333, 0.3333, 0.1151], ["Si", 0.5, 0.6667, 0.1151], ["Si", 0.5, 0.1667, 0.1151], ["Si", 0.6667, 0.5, 0.1151], ["Si", 0.8333, 0.8333, 0.1151], ["Si", 0.6667, 1.0, 0.1151], ["Si", 0.8333, 0.3333, 0.1151], ["Si", 0.0, 0.6667, 0.1151], ["Si", 0.0, 0.1667, 0.1151], ["C", 0.1667, 0.6667, 0.1295], ["C", 0.3333, 0.0, 0.1295], ["C", 0.1667, 0.1667, 0.1295], ["C", 0.3333, 0.5, 0.1295], ["C", 0.5, 0.8333, 0.1295], ["C", 0.5, 0.3333, 0.1295], ["C", 0.6667, 0.6667, 0.1295], ["C", 0.8333, 0.0, 0.1295], ["C", 0.6667, 0.1667, 0.1295], ["C", 0.8333, 0.5, 0.1295], ["C", 0.0, 0.8333, 0.1295], ["C", 0.0, 0.3333, 0.1295], ["Si", 0.1667, 0.6667, 0.1726], ["Si", 0.3333, 0.0, 0.1726], ["Si", 0.1667, 0.1667, 0.1726], ["Si", 0.3333, 0.5, 0.1726], ["Si", 0.5, 0.8333, 0.1726], ["Si", 0.5, 0.3333, 0.1726], ["Si", 0.6667, 0.6667, 0.1726], ["Si", 0.8333, 0.0, 0.1726], ["Si", 0.6667, 0.1667, 0.1726], ["Si", 0.8333, 0.5, 0.1726], ["Si", 0.0, 0.8333, 0.1726], ["Si", 0.0, 0.3333, 0.1726], ["C", 1.0, 0.5, 0.1869], ["C", 0.1667, 0.8333, 0.1869], ["C", 0.0, 0.0, 0.1869], ["C", 0.1667, 0.3333, 0.1869], ["C", 0.3333, 0.6667, 0.1869], ["C", 0.3333, 0.1667, 0.1869], ["C", 0.5, 0.5, 0.1869], ["C", 0.6667, 0.8333, 0.1869], ["C", 0.5, 1.0, 0.1869], ["C", 0.6667, 0.3333, 0.1869], ["C", 0.8333, 0.6667, 0.1869], ["C", 0.8333, 0.1667, 0.1869], ["Si", 1.0, 0.5, 0.2302], ["Si", 0.1667, 0.8333, 0.2302], ["Si", 0.0, 0.0, 0.2302], ["Si", 0.1667, 0.3333, 0.2302], ["Si", 0.3333, 0.6667, 0.2302], ["Si", 0.3333, 0.1667, 0.2302], ["Si", 0.5, 0.5, 0.2302], ["Si", 0.6667, 0.8333, 0.2302], ["Si", 0.5, 1.0, 0.2302], ["Si", 0.6667, 0.3333, 0.2302], ["Si", 0.8333, 0.6667, 0.2302], ["Si", 0.8333, 0.1667, 0.2302], ["C", 0.1667, 0.6667, 0.2446], ["C", 0.3333, 0.0, 0.2446], ["C", 0.1667, 0.1667, 0.2446], ["C", 0.3333, 0.5, 0.2446], ["C", 0.5, 0.8333, 0.2446], ["C", 0.5, 0.3333, 0.2446], ["C", 0.6667, 0.6667, 0.2446], ["C", 0.8333, 0.0, 0.2446], ["C", 0.6667, 0.1667, 0.2446], ["C", 0.8333, 0.5, 0.2446], ["C", 0.0, 0.8333, 0.2446], ["C", 0.0, 0.3333, 0.2446], ["H", 0.1667, 0.6667, 0.269], ["H", 0.3333, 0.0, 0.269], ["H", 0.1667, 0.1667, 0.269], ["H", 0.3333, 0.5, 0.269], ["H", 0.5, 0.8333, 0.269], ["H", 0.5, 0.3333, 0.269], ["H", 0.6667, 0.6667, 0.269], ["H", 0.8333, 0.0, 0.269], ["H", 0.6667, 0.1667, 0.269], ["H", 0.8333, 0.5, 0.269], ["H", 0.0, 0.8333, 0.269], ["H", 0.0, 0.3333, 0.269], ["O", 0.541, 0.7678, 0.912], ["O", 0.4981, 0.5058, 0.9611], ["O", 0.7285, 0.4281, 0.8359], ["O", 0.4006, 0.3963, 0.7212], ["Ti", 0.8292, 0.3902, 0.6943], ["O", 0.1882, 0.9643, 0.8456], ["O", 0.6627, 0.8197, 0.9643], ["Hf", 0.5401, 0.6063, 0.7485], ["O", 0.6982, 0.5763, 0.7807], ["O", 0.9788, 0.6429, 0.7811], ["Ti", 0.2013, 0.6132, 0.9298], ["O", 0.519, 0.0025, 0.6645], ["O", 0.196, 0.2674, 0.8497], ["O", 0.1795, 0.3463, 0.6639], ["O", 0.3558, 0.8397, 0.8499], ["O", 0.1549, 0.2473, 0.7898], ["O", 0.307, 0.7784, 0.9042], ["Hf", 0.1709, 0.9912, 0.697], ["O", 0.4893, 0.5055, 0.9019], ["O", 0.0621, 0.8741, 0.8987], ["O", 0.4219, 0.421, 0.7771], ["Hf", 0.7038, 0.737, 0.8161], ["O", 0.8094, 0.8784, 0.9135], ["O", 0.0243, 0.5192, 0.9625], ["O", 0.2229, 0.4765, 0.9124], ["O", 0.5652, 0.0287, 0.7278], ["O", 0.6645, 0.3306, 0.6639], ["O", 0.5872, 0.8205, 0.8422], ["O", 0.2736, 0.8222, 0.7867], ["O", 0.3942, 0.246, 0.8226], ["Hf", 0.2697, 0.2102, 0.7548], ["O", 0.2474, 0.853, 0.7202], ["O", 0.9654, 0.5489, 0.7178], ["O", 0.0344, 0.6026, 0.9067], ["O", 0.1634, 0.8303, 0.6634], ["Hf", 0.3843, 0.9881, 0.7539], ["O", 0.7814, 0.9811, 0.7148], ["O", 0.2983, 0.5844, 0.8134], ["O", 0.8139, 0.6777, 0.6642], ["Ti", 0.6767, 0.0356, 0.6916], ["Hf", 0.9846, 0.1646, 0.8193], ["O", 0.7612, 0.335, 0.7823], ["Hf", 0.1592, 0.6717, 0.6951], ["O", 0.1667, 0.846, 0.9616], ["O", 0.5369, 0.5241, 0.8319], ["O", 0.8409, 0.0898, 0.7869], ["O", 0.679, 0.8619, 0.6634], ["O", 0.8038, 0.2468, 0.7186], ["Hf", 0.5795, 0.3648, 0.7969], ["O", 0.7447, 0.5588, 0.9076], ["O", 0.5059, 0.6764, 0.7105], ["O", 0.1827, 0.3305, 0.9635], ["Hf", 0.1543, 0.0029, 0.9377], ["O", 0.7717, 0.7127, 0.8594], ["O", 0.6149, 0.024, 0.8941], ["O", 0.0084, 0.0013, 0.9634], ["O", 0.044, 0.6681, 0.8383], ["Hf", 0.9146, 0.4784, 0.8145], ["O", 0.8218, 0.1413, 0.961], ["Ti", 0.8997, 0.8818, 0.8792], ["O", 0.8177, 0.1768, 0.6641], ["O", 0.4883, 0.4715, 0.664], ["Hf", 0.3133, 0.3632, 0.9288], ["O", 0.6951, 0.4326, 0.7173], ["O", 0.9859, 0.8165, 0.7163], ["O", 0.4733, 0.2631, 0.8775], ["Hf", 0.3171, 0.4141, 0.8167], ["Hf", 0.8637, 0.6271, 0.7429], ["O", 0.7056, 0.3559, 0.9607], ["Hf", 0.8626, 0.5257, 0.9384], ["O", 0.3319, 0.1614, 0.6637], ["Hf", 0.6137, 0.4702, 0.8704], ["Hf", 0.6664, 0.9819, 0.9363], ["Hf", 0.4268, 0.7996, 0.8092], ["Hf", 0.3292, 0.5052, 0.6909], ["O", 0.9916, 0.5032, 0.664], ["O", 0.2229, 0.1718, 0.906], ["O", 0.2104, 0.5454, 0.7181], ["Ti", 0.295, 0.1676, 0.8585], ["O", 0.3102, 0.6583, 0.6634], ["O", 0.3229, 0.663, 0.9632], ["O", 0.8251, 0.6649, 0.9623], ["O", 0.9173, 0.024, 0.8551], ["O", 0.2005, 0.0068, 0.7722], ["Hf", 0.1015, 0.8469, 0.8034], ["Hf", 0.6426, 0.6665, 0.9302], ["O", 0.9133, 0.851, 0.8049], ["O", 0.3708, 0.13, 0.7182], ["Hf", 0.159, 0.7776, 0.8746], ["O", 0.4741, 0.206, 0.7677], ["O", 0.5628, 0.7414, 0.7832], ["Ti", 0.4995, 0.8497, 0.8788], ["O", 0.7365, 0.7064, 0.7315], ["O", 0.5444, 0.0015, 0.7855], ["O", 0.002, 0.9826, 0.6656], ["Hf", 0.7234, 0.1421, 0.7617], ["O", 0.3237, 0.168, 0.9613], ["Hf", 0.4974, 0.3149, 0.6929], ["O", 0.9785, 0.343, 0.8263], ["O", 0.5188, 0.99, 0.9617], ["O", 0.1303, 0.1245, 0.7221], ["Hf", 0.8151, 0.8327, 0.6932]]}, "definitions": "The barrier for holes is the channel's valence edge less the insulator's, and that for electrons is the insulator's conduction edge less the channel's. By our own rule, the glass's valence edge passes over one filled level for every 20 anions, which in oxides usually puts it 0.2 to 0.7 eV under the highest, and with nitrogen can put it further. Its conduction edge passes over up to as many empty levels that are spread over fewer than ten atoms.", "run_times": ["r²SCAN and HSE06 on the channel's crystal (8 atoms): 8 s on 16 vCPUs (Intel Xeon).", "melt, quench and vibrations of the glass with PET-MAD, 6 runs (105 atoms): 1,038 to 2,885 s each on 4 vCPUs (AMD EPYC, Intel Xeon).", "r²SCAN relaxation of the glass in the DFT code, 6 runs (105 atoms): 262 to 854 s each on 16 vCPUs (AMD EPYC, Intel Xeon).", "levels of the glass in the DFT code, once with HSE06 and twice with dielectric-dependent PBE0, 6 runs (105 atoms): 416 to 771 s each on 16 vCPUs (AMD EPYC, Intel Xeon).", "melt and quench of the insulator on the channel with PET-MAD, 10 runs (270 atoms): 1,219 to 1,654 s each on 16 vCPUs (AMD EPYC).", "r²SCAN relaxation of the stack in the DFT code, 10 runs (366 atoms): 202 to 742 s each on 16 vCPUs (AMD EPYC, Intel Xeon)."]}